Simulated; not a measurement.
{"formula": "TaVO5", "space_group": "Pnma", "property": "electric field gradients and quadrupole couplings", "method": {"name": "r²SCAN", "program": "dft", "known_error": "In our tests on 74 crystals, 83 quadrupole couplings of various elements lay typically 10% from the measured ones, and within 25% four times in five, though small ones can be far off."}, "notes": ["The gradients are for atoms at rest. Vzz is the tensor's principal value of largest size. A coupling is the size of eQVzz/h, for the isotope's tabulated quadrupole moment Q (Stone, IAEA, INDC(NDS)-0833, 2021). A site's number counts its element's sites in the structure's order.", "Spin–orbit coupling is left out, which can move the gradients at and beside Ta. In our tests it moved some heavy elements' by next to nothing, and Bi's in Bi₂Se₃ by over half.", "The remaining notes are on the crystal's structure and ground state.", "In our tests on thirteen oxides of pentavalent V, the gap in r²SCAN was from 13% narrower than the measured one to 30% wider, and more often wider."], "values": {"sites": {"Ta": {"Vzz_1e21_V_per_m2": 2.88, "asymmetry": 0.58, "isotope": "181Ta", "quadrupole_coupling_size_MHz": 221, "highest_NQR_line_MHz": 45.7}, "V": {"Vzz_1e21_V_per_m2": -0.81, "asymmetry": 0.47, "Vzz_axis": "along b", "isotope": "51V", "quadrupole_coupling_size_MHz": 1.02, "highest_NQR_line_MHz": 0.214}, "O1": {"Vzz_1e21_V_per_m2": 1.69, "asymmetry": 0.72, "isotope": "17O", "quadrupole_coupling_size_MHz": 1.05, "highest_NQR_line_MHz": 0.29}, "O2": {"Vzz_1e21_V_per_m2": 3.6, "asymmetry": 0.19, "isotope": "17O", "quadrupole_coupling_size_MHz": 2.23, "highest_NQR_line_MHz": 0.664}, "O3": {"Vzz_1e21_V_per_m2": 3.31, "asymmetry": 0.43, "isotope": "17O", "quadrupole_coupling_size_MHz": 2.05, "highest_NQR_line_MHz": 0.594}, "O4": {"Vzz_1e21_V_per_m2": 3.25, "asymmetry": 0.24, "isotope": "17O", "quadrupole_coupling_size_MHz": 2.01, "highest_NQR_line_MHz": 0.598}}}, "structure": {"cell": {"a": 11.896, "b": 5.549, "c": 6.975}, "sites": [["Ta", "4c", 0.0586, 0.25, 0.1573], ["V", "4c", 0.3456, 0.25, 0.9701], ["O", "4a", 0, 0, 0], ["O", "4c", 0.2046, 0.25, 0.0276], ["O", "4c", 0.4233, 0.25, 0.1767], ["O", "8d", 0.1238, -0.0006, 0.3417]], "relaxed_in": "r²SCAN", "starting_structure": "a measured one from the Crystallography Open Database"}, "ground_state": {"method": "r²SCAN", "program": "dft", "energy_above_hull_meV_per_atom": 0, "magnetic_order": "none"}, "notes_on_the_results": {"notes": ["By Löwdin's projections, V's d orbitals hold 3.21 electrons, and dxy + dx²−y² − (dxz + dyz)/2 − dz² is −0.03, with z along the axis of Vzz. These counts move charge from anions to cations, so they compare only between sites with like neighbours, and to about 0.03 electron. A positive imbalance makes Vzz more positive, but uneven p orbitals, which aren't counted, often outweigh it."]}, "run_times": {"this_property": ["r²SCAN single point with electric field gradients (28 atoms, 80 k-points): 8 s on 16 vCPUs (AMD EPYC).", "r²SCAN single point (28 atoms, 80 k-points): 9 s on 16 vCPUs (AMD EPYC).", "Together these used 4.5 vCPU-minutes."]}}